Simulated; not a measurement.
{"formula": "Cd3O2S", "space_group": "Cc", "property": "point defect", "of": {"defect": "Mn on Cd's site", "site": ["Cd", "4a", 0.0561, 0.2263, 0.5059]}, "method": {"name": "r²SCAN supercell at one k-point, searched from several starting structures in PBEsol, relaxed in VASP, given its energies by single points in our DFT code, corrected for its size, and set against HSE06's band edges", "program": "VASP 6.6.1 for the supercells' structures, with our DFT code for their energies, our DFT code for the band edges and the permittivity, and pydefect 0.10.1 for the correction", "known_error": "Twenty-nine levels of Ti to Cu, nearly all in tetrahedral semiconductors, were 0.2 eV from measured ones on average, but both in gaps of over 3.5 eV were 0.8 too high; formation energies were 0.5 eV off for Schottky and Frenkel pairs, nearly all in halides, and a like calculation of neutral oxygen vacancies was 0.8 eV off. All those tests but the oxygen vacancies' had VASP's energies for the supercells, and not our DFT code's. The cells weren't relaxed again in our DFT code, which would usually change the energies only slightly. A capture's relaxation and emission peak are more sensitive to that."}, "notes": ["Charges from +3 to −1 were calculated, in a supercell of 48 atoms whose images lie 9.9 Å apart. There, at one mean-value k-point, away from Γ, VASP relaxed 30 defect structures with PBEsol, and then, with r²SCAN, the best at each charge that the defect held. A relaxation stops, often at its first step in the second functional, once it is predicted to gain under 4 meV more in the first or 8 meV in the second, and that gain is counted. One that runs out of steps may have up to 50 meV left. The size correction (after Kumagai and Oba) uses a static permittivity of 10.9 to 11.1 by axis, from our DFT code's perturbation theory with r²SCAN. That functional gives this crystal a direct gap of only 0.42 eV, so the permittivity is a rough one, from a coarse k-mesh that avoids the points of high symmetry. Of three sites it is on the one that is lowest at a charge of +3, by 0.07 and 0.13 eV in PBEsol. Its other charges were started only there, and on another site its levels may differ.", "The remaining notes are on the crystal's structure and ground state.", "The gap of an oxide of Zn, Cd, In or tetravalent Sn in r²SCAN is often half the real one."], "caution": "Some of these results are doubtful; see the notes after them.", "values": {"host_band_gap_eV": 1.14, "stable_charges": [3, 2, 1, 0], "transition_levels": [{"charges": "+3/+2", "above_valence_band_eV": 0.29, "below_conduction_band_eV": 0.85}, {"charges": "+2/+1", "above_valence_band_eV": 0.55, "below_conduction_band_eV": 0.59}, {"charges": "+1/0", "above_valence_band_eV": 1.01, "below_conduction_band_eV": 0.14}], "formation_energy_with_fermi_level_at_valence_band_top_eV": {"+3": -1.38, "+2": -1.1, "+1": -0.55, "0": 0.46}, "formation_energy_with_fermi_level_in_mid_gap_eV": 0.03, "growth_for_these_energies": {"favours_the_defect": "most", "chemical_potentials_from_elements_at_0_K_eV": {"Mn": -1.52, "Cd": 0.0}, "in_equilibrium_with": ["the phases into which the crystal would decompose, in its place", "elemental Cd", "solid CdO from the Materials Project", "solid CdMn₂O₄ from the Materials Project"]}, "unpaired_electrons": {"+3": 2, "+2": 3, "+1": 4, "0": 5}, "capture_of_a_carrier": {"charge_before": 2, "captures": "electron", "zero_phonon_line_eV": 0.59, "relaxation_energy_eV": null, "mean_phonon_energy_meV": null, "huang_rhys_factor": null, "classical_barrier_to_nonradiative_capture_eV": null, "emission_peak_if_radiative_eV": null, "emission_width_at_300_K_eV": null}}, "structure": {"cell": {"a": 6.493, "b": 11.371, "c": 6.449, "beta": 108.76}, "sites": [["Cd", "4a", 0, 0.0804, 0], ["Cd", "4a", 0.0561, 0.2263, 0.5059], ["Cd", "4a", 0.0568, 0.3956, 0.0427], ["O", "4a", 0.4116, 0.2587, 0.6427], ["O", "4a", 0.4101, 0.4185, 0.1387], ["S", "4a", 0.4112, 0.0903, 0.1324]], "relaxed_in": "r²SCAN", "starting_structure": "a calculated one from the Alexandria database"}, "ground_state": {"method": "r²SCAN", "program": "our DFT code", "energy_above_hull_meV_per_atom": 88, "magnetic_order": "none"}, "notes_on_the_results": {"notes": ["Aligned by the mean electrostatic potential, HSE06's valence-band top lies 0.50 eV below r²SCAN's, and its conduction-band bottom 0.24 eV above r²SCAN's, whose gap is 0.41 eV with the supercell's settings. Unless it is said below, a deep level stays put while those edges move, so its depth changes by that edge's shift.", "The formation energies and levels are from single points in our DFT code with r²SCAN, at the same k-point, on the structures that VASP relaxed: the perfect cell's and the defect's at charges of +3, +2, +1 and 0. The elements' energies are our DFT code's too, as the chemical potentials are. The structures, the spins, the orbitals that decide which states count and the relaxation that follows a capture are VASP's. So are r²SCAN's own gap and band edges above.", "At a charge of +3, with two unpaired electrons and 93% of the atoms' spin on one Mn, it has 3 O at 1.69 to 1.73 Å and 1 S at 2.18 Å, where Cd had 3 O at 2.21 to 2.23 Å and 1 S at 2.53 Å, and 2 O atoms have moved 0.6 to 0.7 Å towards the defect's site. At a charge of +2, with three unpaired electrons and 95% of the atoms' spin on one Mn, it has 3 O at 1.72 to 1.81 Å and 1 S at 2.32 Å, where Cd had 3 O at 2.21 to 2.23 Å and 1 S at 2.53 Å. At a charge of +1, with four unpaired electrons and 96% of the atoms' spin on one Mn, it has 3 O at 1.85 to 1.89 Å and 1 S at 2.43 Å, where Cd had 3 O at 2.21 to 2.23 Å and 1 S at 2.53 Å. At a charge of 0, with five unpaired electrons and 95% of the atoms' spin on one Mn, it has 3 O at 2.02 to 2.06 Å and 1 S at 2.44 Å, where Cd had 3 O at 2.21 to 2.23 Å and 1 S at 2.53 Å.", "These energies put the crystal 88 meV per atom above its competing phases of other formulas, so it is taken as level with them, which narrows the chemical potentials' range or fixes them.", "At a charge of +2 the defect can capture an electron from the conduction-band bottom, which frees 0.59 eV. The energy that the atoms then give to phonons is uncertain, since before they move the captured carrier may lie partly in a band, so it isn't given, and nor is what follows from it. Any error in HSE06's gap passes into these energies. Transitions within Mn's own d or f shells weren't calculated.", "Where Mn has a partly filled d or f shell, its levels are less sure, since r²SCAN misplaces such a shell. That near the valence-band top, and at so high a charge, (+3/+2) may not lie in the gap at all, given the error of the correction for the cell's size.", "O₂ is taken as no richer than at 1000 K and 1 bar, and all else is at 0 K. With the Fermi level less than 0.55 eV above the valence-band top its energy is below zero, so it would form until it had pushed the Fermi level back. No growth is in equilibrium with so unstable a crystal. Its own atoms' chemical potentials are on average 0.09 eV higher than those that are used, and one element's may be many times that, which would shift the formation energies, but not the levels.", "The size correction reaches 1.6 eV, so the energy at a charge of +3 is less sure. The level (+3/+2) lies inside r²SCAN's own valence band, and would leave the gap if it moved with that edge to HSE06's. Only the nearest neighbours are listed, so longer bonds may be left out."]}, "run_times": {"this_property": ["Our DFT code, r²SCAN single point, 6 runs: from 7 s (12 atoms, 36 k-points) to 52 s (48 atoms, 1 k-point, spin-polarised, charged cell) on 4 vCPUs, summing to 3.6 min.", "Our DFT code, HSE06 single point (12 atoms, 80 k-points): 84 s on 16 vCPUs (Intel Xeon).", "Our DFT code, r²SCAN single point with band energies (12 atoms, 100 k-points, bands at 4 k-points): 21 s on 4 vCPUs (Intel Xeon 6975P-C).", "Our DFT code, r²SCAN DFPT permittivity and Born charges with their ground state (12 atoms, 36 k-points): 15 min on 4 vCPUs (Intel Xeon Platinum 8488C).", "Our DFT code, r²SCAN DFPT Γ-point phonons with their ground state (12 atoms, 36 k-points): 75 min on 4 vCPUs (Intel Xeon 6975P-C).", "pydefect, finite-size charge corrections, 31 runs: 2 to 4 s each on 4 vCPUs (Intel Xeon), summing to 74 s.", "Its runs, timed or not, include those on the perfect crystal, and any on an element, but not those behind its hull of competing phases."]}}